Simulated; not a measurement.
{"formula": "LiBaAlBi2", "space_group": "I-4m2", "property": "effective masses", "method": {"name": "r²SCAN+rVV10 without spin–orbit coupling or phonons, as the bare bands' conductivity masses, averaged over each edge's carriers at 300 K", "program": "The DFT code and BoltzTraP2 26.3.1", "known_error": "In our tests on two lead chalcogenides, of whose gaps spin–orbit coupling takes much, masses without it were about four times the measured ones or more."}, "notes": ["A carrier's mass is the harmonic mean over directions.", "The distance to the next band is the least at one k-point, among the states within 0.1 eV of the edge.", "The remaining notes are on the crystal's structure and ground state.", "Without spin–orbit coupling, the gap in r²SCAN+rVV10 of a compound of Pb, Bi or Po can be far wider than the real one, as it is in PbTe and Bi₂Te₃.", "With spin–orbit coupling a gap in r²SCAN+rVV10 is usually too narrow, so it needn't be nearer the real one than the gap without."], "caution": "Some of these results are doubtful; see the notes after them.", "structure": {"cell": {"a": 4.481, "c": 14.661}, "sites": [["Li", "2a", 0, 0, 0], ["Ba", "2c", 0, 0.5, 0.25], ["Al", "2b", 0, 0, 0.5], ["Bi", "4f", 0, 0.5, 0.6187]], "relaxed_in": "r²SCAN+rVV10", "starting_structure": "a guess, made by putting other elements into another crystal's structure, and relaxing or resizing it with learned potentials"}, "values": {"electron_mass_mₑ": 0.31, "electron_masses_by_direction_mₑ": {"in the ab plane": 0.24, "along c": 0.78}, "electron_density_of_states_mass_mₑ": 0.74, "effective_density_of_conduction_states_at_300_K_per_cm3": 1.6e+19, "conduction_bottom_at": "Γ", "distance_to_the_next_conduction_band_eV": 0.02, "hole_mass_mₑ": 0.14, "hole_masses_by_direction_mₑ": {"in the ab plane": 1.2, "along c": 0.052}, "hole_density_of_states_mass_mₑ": 0.54, "effective_density_of_valence_states_at_300_K_per_cm3": 9.9e+18, "valence_top_at": "Γ", "distance_to_the_next_valence_band_eV": 0.35}, "ground_state": {"method": "r²SCAN+rVV10", "program": "dft", "energy_above_hull_meV_per_atom": 0, "magnetic_order": "none"}, "notes_on_the_results": {"notes": ["Spin–orbit coupling, which is left out, takes much of HSE06's gap, so the real masses may be far from these, and even several times lighter.", "With spin–orbit coupling HSE06 leaves little or no gap, so the real crystal may be a semimetal without these band edges."]}, "run_times": {"this_property": ["r²SCAN+rVV10 single point with band energies, 3 runs (5 atoms, 147 k-points): from 7 s (bands at 1 k-point) to 22 s (bands at 175 k-points) on 4 vCPUs (Intel Xeon), summing to 40 s.", "r²SCAN+rVV10 single point with band energies, 4 runs (5 atoms, 147 k-points): from 4 s (bands at 246 k-points) to 19 s (bands at 320 k-points) on 16 vCPUs, summing to 39 s.", "BoltzTraP2, band interpolation and Boltzmann transport (5 atoms, 5 bands, 683 irreducible k-points): 19 s on 4 vCPUs (AMD EPYC).", "Together these used 14 vCPU-minutes."]}}